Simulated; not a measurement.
{"formula": "TaS3", "space_group": "P2_1/m", "property": "lattice thermal conductivity", "of": {"temperature_K": 600}, "method": {"name": "the phonons' Boltzmann equation with three-phonon, four-phonon and isotope scattering, and wave-like tunnelling between branches, on forces from r²SCAN+rVV10", "program": "The DFT code, phono3py 4.13 and FourPhonon 1.3, with our own scripts for the force constants", "known_error": "In our test of r²SCAN+rVV10 near 300 K on 14 crystals of layers or chains, and none of molecules, it was typically a factor of 1.4 from the measured value, and mostly too high."}, "notes": ["The conductivity is a mean over directions, for the perfect lattice as it is at 0 K, whether or not that survives to this temperature.", "The force constants were fitted to the forces in 86 randomly displaced supercells, without the long-range forces of Born charges, for which the crystal's gap in r²SCAN+rVV10 is too narrow.", "Across weak bonds the value is the least sure: in three layered crystals, other random supercells moved it by 11 to 24%, and the ratio of the best direction to the worst by up to 37%.", "The strongest bonds set the cubic forces' share, which says little of a loosely held atom.", "The carriers' medians are weighted by the heat that each mode carries, and that of the free path needn't be the product of the other two. These medians follow whichever modes still carry the heat, so more scattering can raise them.", "The carriers' speed along a direction is only its part that way, and the figures that name no direction are of the mean.", "Branches are counted from the lowest at each wavevector.", "The phonons' mesh has 425 wavevectors, and a listed mode's share of the heat is that of all its equivalent wavevectors together. The modes nearest Γ also stand for the longer waves that the mesh misses, so their shares, and those of the lowest frequencies, depend on the mesh. The four-phonon rates are sampled at random, so the lifetime and share of a mode that is scattered mostly that way can be far off.", "Tunnelling between branches is in the conductivity, and is left out of the shares of the heat and of the medians.", "An element's sites are numbered in the order in which the structure lists them.", "Wavevectors q are in the reciprocal axes of the conventional cell.", "The values leave out spin–orbit coupling.", "The remaining notes are on the crystal's structure and ground state.", "A crystal with this formula and space group has been made, but this one began from another, predicted structure, and needn't have the same arrangement of atoms."], "caution": "Some of these results are doubtful; see the notes after them.", "values": {"conductivity_W_per_m_K": 3.1, "conductivity_by_axis_W_per_m_K": {"a": 1.5, "b": 5.8, "c": 1.5}, "principal_conductivities_W_per_m_K": [0.84, 2.7, 5.8], "isotopically_pure_conductivity_W_per_m_K": 3.1, "conductivity_in_100_nm_grains_W_per_m_K": 2.0, "conductivity_by_axis_within_one_100_nm_grain_W_per_m_K": {"a": 0.89, "b": 3.8, "c": 0.93}, "frequency_below_which_heat_is_carried_in_100_nm_grains_cm-1": {"50%": 45, "90%": 221}, "percent_of_heat_by_the_lowest_three_branches_in_100_nm_grains": 67, "lattice_thermal_diffusivity_mm2_per_s": 1.5, "isochoric_heat_capacity_MJ_per_m3_K": 2.14, "heat_carriers": {"median_free_path_nm": 49, "median_speed_km_per_s": 2.6, "median_lifetime_ps": 17, "percent_of_heat_capacity_that_carries_half_the_heat": 0.44}, "heat_carriers_along_the_best_direction": {"median_speed_km_per_s": 2.5, "median_lifetime_ps": 13, "percent_of_heat_capacity_that_carries_half_the_heat": 0.34}, "heat_carriers_along_the_worst_direction": {"median_speed_km_per_s": 1.4, "median_lifetime_ps": 42, "percent_of_heat_capacity_that_carries_half_the_heat": 0.06}, "frequency_below_which_heat_is_carried_cm-1": {"50%": 35, "90%": 127}, "percent_of_heat_by_frequency_cm-1": {"0 to 25": 26, "25 to 50": 46, "50 to 75": 10, "75 to 100": 3, "100 to 125": 5, "125 to 150": 3, "150 to 175": 1, "175 to 200": 0, "200 to 225": 1, "225 to 250": 1, "over 250": 5}, "percent_of_heat_by_branch": {"1": 28, "2": 25, "3": 26, "4": 4, "5": 2, "6": 1, "7 to 48": 13}, "modes_that_carry_the_most_heat": [{"branch": 3, "at": "q = (1/5, 1/17, −1/5)", "equivalent_wavevectors": 4, "frequency_cm-1": 35, "speed_km_per_s": 5.1, "lifetime_ps": 40, "percent_of_heat": 7.6}, {"branch": 3, "at": "q = (0, 1/17, 0)", "equivalent_wavevectors": 2, "frequency_cm-1": 34, "speed_km_per_s": 5.7, "lifetime_ps": 45, "percent_of_heat": 5.0}, {"branch": 2, "at": "q = (0, 0, 1/5)", "equivalent_wavevectors": 2, "frequency_cm-1": 18, "speed_km_per_s": 3.0, "lifetime_ps": 78, "percent_of_heat": 3.0}, {"branch": 1, "at": "q = (0, 1/17, 0)", "equivalent_wavevectors": 2, "frequency_cm-1": 10, "speed_km_per_s": 2.1, "lifetime_ps": 180, "percent_of_heat": 2.8}, {"branch": 2, "at": "q = (1/5, 0, 0)", "equivalent_wavevectors": 2, "frequency_cm-1": 20, "speed_km_per_s": 3.0, "lifetime_ps": 66, "percent_of_heat": 2.7}, {"branch": 1, "at": "q = (1/5, 1/17, −1/5)", "equivalent_wavevectors": 4, "frequency_cm-1": 21, "speed_km_per_s": 2.8, "lifetime_ps": 46, "percent_of_heat": 2.7}, {"branch": 2, "at": "q = (0, 1/17, 0)", "equivalent_wavevectors": 2, "frequency_cm-1": 18, "speed_km_per_s": 3.2, "lifetime_ps": 68, "percent_of_heat": 2.4}, {"branch": 2, "at": "q = (2/5, 1/17, −2/5)", "equivalent_wavevectors": 4, "frequency_cm-1": 36, "speed_km_per_s": 3.8, "lifetime_ps": 28, "percent_of_heat": 2.3}], "heat_capacity_weighted_anharmonic_linewidth_percent_of_frequency": 5.5, "cubic_forces_at_classical_thermal_displacements_percent_of_harmonic": 19, "four_phonon_percent_of_heat_carrying_phonons_scattering": 15, "tunnelling_percent_of_conductivity": 8}, "structure": {"cell": {"a": 9.404, "b": 3.386, "c": 9.869, "beta": 107.43}, "sites": [["Ta", "2e", 0.0529, 0.25, 0.3294], ["Ta", "2e", 0.37, 0.25, 0.8078], ["S", "2e", 0.1157, 0.25, 0.6028], ["S", "2e", 0.4307, 0.25, 0.0896], ["S", "2e", 0.5901, 0.25, 0.3679], ["S", "2e", 0.7387, 0.25, 0.6007], ["S", "2e", 0.7983, 0.25, 0.1297], ["S", "2e", 0.9188, 0.25, 0.8396]], "relaxed_in": "r²SCAN+rVV10", "starting_structure": "a guess, made by putting other elements into another crystal's structure, and relaxing or resizing it with learned potentials"}, "ground_state": {"method": "r²SCAN+rVV10", "program": "dft", "energy_above_hull_meV_per_atom": 8, "magnetic_order": "none"}, "notes_on_the_results": {"notes": ["The direction of the lowest principal value lies 36° from c.", "The conductivity would be 24% higher without four-phonon scattering, and 1% lower in the relaxation-time approximation.", "Our own correction for the longest sound waves, which phono3py's mesh samples poorly, gives 15% of the conductivity.", "The grains' walls are taken to scatter every phonon. The conductivity in grains includes 0.27 W/(m K) of tunnelling, which was calculated again with the walls' scattering added to the modes' widths. The values by axis within one grain include tunnelling.", "Tunnelling isn't calculated again for the mean values without four-phonon scattering and with one isotope of each element, but is held at 0.27 W/(m K).", "By the fitted force constants, the lowest optical mode at Γ is 66 cm⁻¹, with 69% of its kinetic energy on Ta (42% on Ta2 and 27% on Ta1) and 31% on S (12% on S4); and the lowest mode of the waves that double the cell, at q = (1/2, 0, 1/2), is 18 cm⁻¹, moving the atoms mostly along b, with 66% of its kinetic energy on Ta (34% on Ta2 and 32% on Ta1) and 34% on S. Under 40 cm⁻¹ the fit can be off by tens of cm⁻¹, and can hide a weak instability. A mode can be low because its atoms are heavy, so these shares needn't show which atom is held most loosely.", "At 600 K its phonons are strongly damped. Heat then also shifts their frequencies, which is left out, and can change the value by a third or more.", "A separate calculation of its harmonic spectrum, by frozen waves, found no imaginary mode at its own wavevectors.", "The remaining notes are on the crystal's structure and ground state.", "The crystal lies 8 meV per atom above another structure of this formula, a measured one (COD 4514335) in space group P2_1/m too but with its atoms arranged differently.", "In r²SCAN+rVV10, a gap as narrow as this crystal's is often half the real one, or less."]}, "run_times": {"this_property": ["Drawing of randomly displaced supercells: 2 s on 4 vCPUs (AMD EPYC).", "r²SCAN+rVV10 single point, 90 runs: from 12 s (48 atoms, 24 k-points) to 59 s (80 atoms, 32 k-points) on 16 vCPUs (AMD EPYC), summing to 46 min.", "phono3py and FourPhonon, phonon Boltzmann transport with three-phonon scattering and randomly sampled four-phonon processes, after a fit of force constants to given forces (16 atoms, 425 three-phonon q-points): 4.9 min on 16 vCPUs (AMD EPYC).", "Together these used 14 vCPU-hours."]}}